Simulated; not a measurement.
{"formula": "Ni2CoCl6", "space_group": "C2/m", "property": "one free layer's structure and bands, and the energy to peel it off the crystal", "method": {"name": "r²SCAN+U+rVV10 (U = 2.4 eV on Ni and 2.3 eV on Co), with HSE06 for the gap that is marked so", "program": "dft", "known_error": "Layers with moments or a Hubbard U are all but untested against measurement, and in our tests of r²SCAN+rVV10 on others its exfoliation energies lay within the wide scatter of measurements for three crystals and 35% under the one measurement for a fourth, the gaps of 11 monolayers were on average a fifth narrower than tunnelling spectra give on a substrate (which itself narrows them), and the ionisation energies of three dichalcogenides were within 0.15 eV of the usual values on a substrate, so that with the narrow gaps their affinities came out 0.4 to 0.6 eV too large, while wide-gap BN's ionisation energy was 1.5 eV too small. Those tests were all without HSE06."}, "notes": ["Here k is in the reciprocal vectors of the layer's cell.", "The layer's gap and levels depend on the Hubbard U, and on the program: in our tests on three such layers, two programs' gaps differed by 0.03 to 0.5 eV.", "The layer's values leave out spin–orbit coupling.", "The free layer keeps the order of spins that it has within the crystal, though the crystal as a whole is antiferromagnetic, and no other was tried.", "The shortest contact between the crystal's layers is Cl–Cl.", "The layer was relaxed with about 14 Å of vacuum between its images, keeping its symmetry, and wasn't tested for distortions or unstable vibrations. Its cell is converged to about 0.3% by its stress, with any steps made between relaxations in fixed cells.", "The space group and the ground state are the bulk crystal's, as are the sizes of the errors in the later notes, though their warnings about the method hold for the layer too.", "The remaining notes are on the crystal's structure and ground state.", "In our tests on five chlorides and bromides, the gap in r²SCAN with a U was up to 1.5 eV too narrow.", "r²SCAN+U+rVV10 can choose the wrong magnetic order, or give one to a crystal that really has none."], "caution": "Some of these results are doubtful; see the notes after them.", "values": {"exfoliation_energy_meV_per_Å2": 13.9, "exfoliation_energy_meV_per_atom": 49, "layer_band_gap_eV": 3.13, "layer_gap_is_direct": false, "layer_least_direct_gap_within_one_spin_eV": 3.58, "layer_valence_top_at": "Γ", "layer_conduction_bottom_at": "a point near k = (0.25, −0.08)", "layer_band_gap_hse06_eV": 4.18, "layer_ionisation_energy_eV": 7.7, "layer_electron_affinity_eV": 4.57, "layer_magnetic_order": "ferromagnetic", "layer_net_moment_μB_per_formula_unit": 7.0, "layer_thickness_between_outermost_nuclei_Å": 2.67, "layer_strain_when_freed_percent": 0.0, "layer_spacing_in_the_crystal_Å": 5.73, "shortest_contact_between_layers_Å": 3.64}, "structure": {"free_layer": {"layer_group_in_its_standard_setting": "c2/m11", "cell": {"a": 3.494, "b": 9.262, "gamma": 100.87}, "columns": ["element", "x", "y", "height_Å", "moment_within_its_sphere_μB"], "atoms": [["Ni", 0.3324, 0.6649, -0.002, 1.67], ["Ni", 0.6676, 0.3352, 0.002, 1.67], ["Co", 0.0, 0.0, 0.0, 2.67], ["Cl", 0.5575, 0.1151, -1.337, 0.12], ["Cl", 0.887, 0.7739, -1.333, 0.13], ["Cl", 0.2223, 0.4446, -1.327, 0.14], ["Cl", 0.7777, 0.5554, 1.327, 0.14], ["Cl", 0.113, 0.2261, 1.333, 0.13], ["Cl", 0.4425, 0.8849, 1.337, 0.12]], "relaxed_in": "r²SCAN+U+rVV10 (U = 2.4 eV on Ni and 2.3 eV on Co)"}, "bulk_crystal": {"cell": {"a": 12.974, "b": 3.494, "c": 8.344, "beta": 105.53}, "sites": [["Ni", "4i", 0.3326, 0, 0.6649], ["Co", "2a", 0, 0, 0], ["Cl", "4i", 0.0357, 0, 0.3033], ["Cl", "4i", 0.2993, 0, 0.3675], ["Cl", "4i", 0.365, 0, 0.9626]], "relaxed_in": "r²SCAN+U+rVV10 (U = 2.4 eV on Ni and 2.3 eV on Co)", "starting_structure": "a calculated one from the Alexandria database"}}, "ground_state": {"method": "r²SCAN+U+rVV10", "program": "dft", "energy_above_hull_meV_per_atom": 1, "magnetic_order": "antiferromagnetic"}, "notes_on_the_results": {"notes": ["The edges of the layer's gap belong to opposite spins.", "Where the edges lie is less sure than the gap, since other valleys may come close.", "In HSE06, by the DFT code, at the same positions and without spin–orbit coupling, the layer's gap is 4.18 eV. The crystal's gap in HSE06 is 4.19 eV.", "Its electrons with a Hubbard U keep the orbitals that they fill in the crystal."]}, "run_times": {"this_property": ["r²SCAN+U+rVV10 single point, 7 runs (18 atoms, 63 k-points, spin-polarised): 21 to 85 s each on 16 vCPUs (Intel Xeon), summing to 4.5 min.", "r²SCAN+U+rVV10 single point, 2 runs (9 atoms, 21 k-points, spin-polarised, cell with vacuum): 23 to 28 s each on 4 vCPUs (Intel Xeon).", "r²SCAN+U+rVV10 relaxation in a fixed cell, 3 runs (9 atoms, 21 k-points, spin-polarised, cell with vacuum, 3 steps): 13 to 22 s each on 16 vCPUs (Intel Xeon), summing to 53 s.", "r²SCAN+U+rVV10 single point with band energies, 2 runs (9 atoms, 21 k-points, spin-polarised, cell with vacuum): 57 s (bands at 68 k-points) and 59 s (bands at 49 k-points) on 16 vCPUs (Intel Xeon).", "HSE06 single point with band energies, 2 runs (spin-polarised): 48 s (9 atoms, 12 k-points, bands at 7 k-points) and 81 s (18 atoms, 24 k-points, bands at 4 k-points) on 16 vCPUs (Intel Xeon).", "Together these used 2.6 vCPU-hours."]}}